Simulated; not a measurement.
{"step": "Rh(cyclo[CH2CHCHCHCHCH])(EtCp)* → Rh(EtCp)* + cyclo[CH2CHCHCHCHCH]*", "abbreviations": {"EtCp": "ethylcyclopentadienyl, C7H9"}, "face": "Rh(211)", "about": "Part of a network of reactions for the thermal atomic layer deposition of Rh on itself. The slab was cut from the crystal at rev-vdW-DF2's lattice (a = 3.811 Å), and is 8.4 Å thick, with its lowest 50% of atoms held. It has (111) terraces three atoms wide, between (100) steps. In rev-vdW-DF2's tests of this slab with Cl, CO and an adatom, a finer k-mesh than the energies' moved an energy of adsorption by up to 0.02 eV (1.3%), a wider cell (where the site was the same) by 0.006 eV (0.4%), and more held layers by 0.03 eV (1.7%), where the percentages are of those energies' mean size. The clean slab has no moment in rev-vdW-DF2, but r²SCAN+rVV10 has a magnetic state that is 2 meV an atom lower, which isn't used.", "method": "Plane-wave PAW DFT in our DFT code. rev-vdW-DF2 made the structures and vibrations, from starts that learned potentials proposed, and r²SCAN+rVV10, optB88-vdW and RPBE are single points on those structures. optB88-vdW is close kin to rev-vdW-DF2, so their agreement shows little, and RPBE has no dispersion, so it binds large fragments too weakly. A star marks what is adsorbed. Each fragment is alone in its cell on a clean face, where a film that grows is crowded and rough. Energies are electronic, with no zero-point energy unless they say so. The slab is Rh120, with its lowest 60 atoms held, in a cell of 1.78 nm² by 25 Å, with a dipole correction. Its k-mesh is 2×2 shifted for structures and 2×2 shifted for energies, which are extrapolated from a Gaussian smearing of 0.2 eV. Each energy had a search for lower electronic states. rev-vdW-DF2's also tested for a magnet, and the other methods have spin only where it found one. Wavenumbers are with the slab held still, so by the reduced mass the stretch of a bond to one of its atoms is too low, by up to about half where that atom is much the lighter. Reactants and products are each at their lowest found, and apart, from runs that aren't among those timed here. Atoms count as bonded within 1.22 times the sum of their covalent radii plus 0.1 Å, and hollows of different stacking aren't told apart.", "search": "The learned potential PET-MAD began 32 scans, and refined the lowest, which it also tried at 24 other places. Another learned potential climbed from 32 copies of the lowest tops. DFT tried 1 of the lowest paths, and a lower one may exist. Moves between sites and conformers are taken to be faster than the step. One calculator jumped between all these structures, which is the likely cause of any warning on its trajectory's energy.", "known_errors": ["Against 15 barriers of small molecules on Ru, Rh, Ir and NiAl, derived from measurements (three are those of functionals that match molecular beams, one of them RPBE), the mean absolute error was 0.41 eV (46% of the mean size) in rev-vdW-DF2, 0.50 (55%) in r²SCAN+rVV10, 0.35 (39%) in optB88-vdW and 0.16 (18%) in RPBE. On average rev-vdW-DF2 put the 7 from the gas 0.56 eV (77%) too low, the 5 splittings on the surface 0.29 eV (31%) too low and the 3 recombinations 0.28 eV (22%) too high. In rev-vdW-DF2, 29 differences between them of over 0.2 eV (0.87 on average) were 58% off, and 86% had the right sign. So rev-vdW-DF2 missed our pass mark (0.2 eV and 25%, with differences under 50% off and 85% right in sign). RPBE met it. Trends between faces are barely tested. No measured case had a halogen, a precursor or a large ligand, or was on Mo or a silicide.", "In all 26 whole reactions that were checked against tabulated enthalpies (of metal halides, carbonyls and RuO₄), all four methods put the way from the gaseous precursor to the film too far uphill, by a mean 1.6 to 1.9 eV a molecule (47% to 57% of the mean size). Their spread doesn't show this error, and how it's shared among the steps is unknown.", "A random 162 steps were searched again on PET-MAD alone, about three times as hard and from another seed. In rev-vdW-DF2 its top was over 0.1 eV lower (about 14% of a typical barrier) in 24, and that much higher in 11. Only 10 of the lower ones were converged saddles that lead to the products, and those were at most 0.5 eV lower.", "As a test of the program alone, VASP made r²SCAN+rVV10 single points on the same structures for 1099 steps of smaller fragments without spin. Its barriers differed from our DFT code's by a mean 0.004 eV (0.6% of their mean size), and by at most 0.03."], "outcome": "The top is a saddle that was converged on DFT's forces, with a negative curvature along its mode. DFT relaxations from its two sides gave the structures before and after it. Those could stop at 0.05 eV/Å, so either may be a shelf and no true minimum. The Rh–C distance is already 2.62 Å in the minimum before this saddle, as such a bond is stretched in the reactant too.", "top_above_the_reactants_eV": {"rev-vdW-DF2": 0.29, "r²SCAN+rVV10": 0.34, "optB88-vdW": 0.25, "RPBE": 0.2, "range": "0.14 eV, 52% of their mean size (0.09 eV without RPBE)"}, "reaction_energy_eV": {"rev-vdW-DF2": -0.42, "r²SCAN+rVV10": -0.4, "optB88-vdW": -0.45, "RPBE": -0.54, "range": "0.14 eV, 31% of their mean size (0.05 eV without RPBE)", "signs": "agree"}, "rates": {"about": "By transition-state theory, at kT/h over the highest in free energy of the top and the two sides, with no tunnelling, diffusion or count of equivalent paths. Where two fragments meet, a constant is per site, and is to be multiplied by both coverages. The adsorbate's atoms vibrate harmonically on a rigid slab, with imaginary modes and those under 50 cm⁻¹ raised to that, which understates the entropy of what is loosely bound.", "°C": [200, 300, 400], "forward": {"rev-vdW-DF2_zero_point_change_to_the_top_eV": -0.01, "rev-vdW-DF2_prefactor_over_the_top_at_300_°C_per_s": "6.4e+12", "log10_rate_constant_per_s": {"rev-vdW-DF2": [9.8, 10.3, 10.7], "r²SCAN+rVV10": [9.3, 9.9, 10.4], "optB88-vdW": [10.2, 10.7, 11.0], "RPBE": [10.7, 11.1, 11.4], "range": [1.4, 1.2, 1.0], "range_without_RPBE": [0.9, 0.8, 0.6]}}, "backward": {"rev-vdW-DF2_zero_point_change_to_the_top_eV": -0.03, "rev-vdW-DF2_prefactor_over_the_top_at_300_°C_per_s": "2.8e+12", "log10_rate_constant_per_s": {"rev-vdW-DF2": [5.2, 6.5, 7.4], "r²SCAN+rVV10": [4.9, 6.2, 7.2], "optB88-vdW": [5.3, 6.6, 7.5], "RPBE": [4.8, 6.2, 7.1], "range": [0.5, 0.4, 0.4], "range_without_RPBE": [0.4, 0.4, 0.3]}}}, "in_rev-vdW-DF2": {"apart": {"Rh(cyclo[CH2CHCHCHCHCH])(EtCp)*": "Rh to 5 Rh; C to 1 Rh (×9)", "Rh(EtCp)*": "Rh to 5 Rh; C to 1 Rh (×4)", "cyclo[CH2CHCHCHCHCH]*": "C to 1 Rh (×5)"}, "along_the_path": {"before": {"eV_against_the_top_on_the_structures_mesh": -0.3, "parting_Rh1–C22_Å": 2.62, "bonded": "Rh to 5 Rh; C to 1 Rh (×9)"}, "top": {"eV_against_the_top_on_the_structures_mesh": 0.0, "parting_Rh1–C22_Å": 3.18, "bonded": "Rh to 5 Rh; C to 1 Rh (×8)"}, "after": {"eV_against_the_top_on_the_structures_mesh": -0.36, "parting_Rh1–C22_Å": 4.1, "bonded": "Rh to 5 Rh; C to 1 Rh (×9)"}}, "at_the_top": {"bonds_to_the_slab_Å": {"Rh1–Rh(s)": [2.55, 2.55, 2.62, 2.63, 2.64], "C9–Rh(s)": [2.26], "C12–Rh(s)": [2.22], "C14–Rh(s)": [2.19], "C16–Rh(s)": [2.18], "C18–Rh(s)": [2.18], "C20–Rh(s)": [2.12], "C27–Rh(s)": [2.14], "C29–Rh(s)": [2.2]}, "own_bonds_Å": {"C2–C6": 1.52, "C6–C9": 1.51, "Rh1–C10": 2.09, "C9–C10": 1.48, "C10–C12": 1.47, "C12–C14": 1.44, "C9–C16": 1.44, "C14–C16": 1.48, "C18–C20": 1.44, "C20–C22": 1.43, "C22–C24": 1.51, "C24–C27": 1.51, "C18–C29": 1.46, "C27–C29": 1.43}, "bader_charge_e": -0.19, "bader_charges_e": {"Rh1": 0.11, "C2": 0.02, "C6": 0.07, "C9": -0.07, "C10": -0.12, "C12": -0.09, "C14": -0.09, "C16": -0.09, "C18": -0.08, "C20": -0.09, "C22": -0.09, "C24": 0.06, "C27": -0.08, "C29": -0.08}, "work_function_eV": {"clean": 5.14, "with_it": 4.12}, "d_band_centre_of_the_bonded_atoms_when_clean_eV": -1.72, "largest_move_of_a_slab_atom_Å": 0.17, "wavenumbers_cm-1": "92i 64 88 92 99 106 128 133 149 151 169 173 224 234 269 312 317 346 371 382 429 460 526 541 567 578 583 619 724 741 755 760 762 778 788 810 825 844 854 866 872 897 917 945 947 957 969 980 1017 1029 1049 1059 1098 1113 1116 1132 1181 1239 1250 1260 1286 1292 1324 1330 1347 1350 1371 1382 1385 1392 1393 1420 1434 1434 2737 2789 2893 2904 2938 2968 3007 3016 3024 3034 3045 3056 3078 3079 3089 3105", "structure_Å": "Rh1 0.00 0.00 0.73; C2 -3.22 2.98 3.10; H3 -4.05 2.47 3.59; H4 -3.06 3.94 3.60; H5 -3.57 3.21 2.06; C6 -1.95 2.14 3.09; H7 -1.65 1.94 4.14; H8 -1.12 2.72 2.65; C9 -2.05 0.80 2.40; C10 -0.99 -0.21 2.56; H11 -0.19 -0.06 3.30; C12 -1.59 -1.53 2.34; H13 -1.17 -2.45 2.73; C14 -2.97 -1.34 1.99; H15 -3.75 -2.09 2.12; C16 -3.25 0.11 2.01; H17 -4.26 0.50 2.16; C18 5.35 0.32 2.02; H19 6.37 -0.02 2.22; C20 4.26 -0.62 2.15; H21 4.44 -1.65 2.46; C22 2.93 -0.13 1.97; H23 2.13 -0.86 2.09; C24 2.64 1.27 2.48; H25 1.67 1.65 2.12; H26 2.55 1.20 3.59; C27 3.75 2.24 2.16; H28 3.62 3.26 2.54; C29 5.07 1.75 1.98; H30 5.93 2.43 2.06; Rh(s) 0.38 -1.33 -1.41; Rh(s) -0.17 1.38 -1.41; Rh(s) 2.21 0.45 -0.59; Rh(s) -2.41 0.92 0.17; Rh(s) -1.86 -1.79 0.15; Rh(s) 4.68 -0.42 0.08; Rh(s) 4.14 2.27 0.05"}}, "notes": ["Whatever has over nine atoms other than H is in a wider cell than the rest. Each energy is taken against its own cell's clean slab."], "doubts": ["Some of these results are doubtful; see the notes after them."], "notes_on_the_results": {"doubts": ["Rh(cyclo[CH2CHCHCHCHCH])(EtCp)* is 0.75 eV higher in rev-vdW-DF2 in the lowest pose found with no bond past the usual limit.", "Rh(cyclo[CH2CHCHCHCHCH])(EtCp)* has a ring that lies on the slab, and holds its Rh by only one carbon, so it's well on the way to splitting.", "Rh(EtCp)* has a ring that lies on the slab, and holds its Rh by only one carbon, so it's well on the way to splitting."]}, "run_times": ["a search for a fragment's poses with the learned potential PET-MAD (150 atoms): 2,096 s on 16 vCPUs (AMD EPYC).", "a search for a step's saddles with the learned potential PET-MAD (150 atoms): 2,421 s on 16 vCPUs (Intel Xeon).", "rev-vdW-DF2 search for a saddle and its ends in our DFT code, with the learned potential PET-MAD choosing the steps, 3 runs (150 atoms): 717 to 1,824 s each on 16 vCPUs (AMD EPYC, Intel Xeon).", "rev-vdW-DF2 relaxation of a slab in our DFT code (120 atoms): 124 s on 16 vCPUs (AMD EPYC).", "rev-vdW-DF2 single point on a slab in our DFT code, with a search for lower electronic states, 3 runs (120 to 150 atoms): 351 to 678 s each on 16 vCPUs (Intel Xeon).", "r²SCAN+rVV10 single point on a slab in our DFT code, with a search for lower electronic states, 2 runs (120 to 150 atoms): 295 to 564 s each on 16 vCPUs (AMD EPYC, Intel Xeon).", "optB88-vdW single point on a slab in our DFT code, with a search for lower electronic states, 2 runs (120 to 150 atoms): 85 to 133 s each on 16 vCPUs (AMD EPYC, Intel Xeon).", "RPBE single point on a slab in our DFT code, with a search for lower electronic states, 2 runs (120 to 150 atoms): 104 to 174 s each on 16 vCPUs (Intel Xeon).", "searches for saddles and their ends with a learned potential, and not DFT (150 atoms): 36 s on one shared H100.", "rev-vdW-DF2 force constants of an adsorbate by finite differences in our DFT code, 5 runs (150 atoms): 1,897 to 5,787 s each on 16 vCPUs (AMD EPYC, Intel Xeon)."]}